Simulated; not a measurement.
{"formula": "Y2PtS", "space_group": "R-3m", "property": "relaxed structure and formation energy", "method": {"name": "r²SCAN", "program": "dft", "known_error": "On compounds other than oxides and halides in our tests, it missed measured formation enthalpies by 0.06 eV per atom and volumes by 1.6% on average. Its competing phases and elements may have used any of our builds. Put on one zero, their energies agreed within 0.13 meV per atom in nine of ten, but about one magnetic run in fifty ended in another state."}, "notes": ["A learned potential took the relaxation's first steps, and DFT finished it. No distortion of lower symmetry was looked for, except any that an order of spins or orbitals brings, so the crystal may be unstable against one.", "In our tests the cohesive energies of 22 transition metals missed by 0.4 eV per atom on average, and a compound carries its elements' errors in proportion.", "The states at the Fermi level are averaged over about 0.1 eV.", "The formation energy is relative to hcp Y (ferromagnetic in r²SCAN, unlike the real metal; the moments lower that metal by about 40 meV per Y atom), fcc Pt and orthorhombic S₈."], "structure": {"cell": {"a": 3.919, "c": 20.824}, "sites": [["Y", "6c", 0, 0, 0.2517], ["Pt", "3a", 0, 0, 0], ["S", "3b", 0, 0, 0.5]], "relaxed_in": "r²SCAN", "before_relaxation": {"source": "a calculated one from the Alexandria database", "space_group": "R-3m", "cell": {"a": 3.928, "c": 20.913}, "sites": [["Y", "6c", 0, 0, 0.251], ["Pt", "3a", 0, 0, 0], ["S", "3b", 0, 0, 0.5]]}}, "values": {"formation_energy_eV_per_atom": -1.727, "cohesive_energy_eV_per_atom": 5.95, "band_gap_eV": 0.0, "states_at_fermi_level_per_eV_per_atom": 0.56, "unenhanced_sommerfeld_coefficient_mJ_per_K2_per_mol_of_atoms": 1.31, "density_g_per_cm3": 7.28, "volume_Å3_per_atom": 23.09, "magnetic_order": "antiferromagnetic", "kind_of_order_is_decided_in_this_method": true, "net_moment_μB_per_formula_unit": 0.0, "dimensions_of_bonding": 3, "is_polar": false, "nearest_neighbours_Å": {"Y–Pt": 2.83, "Y–S": 2.87}, "neighbours": {"Y": "3 Pt at 2.83 Å and 3 S at 2.87 Å", "Pt": "6 Y at 2.83 Å [octahedron]", "S": "6 Y at 2.87 Å [SY₆ octahedron, angles 86 to 94°]"}, "shortest_distances_of_other_pairs_Å": {"Y–Y": 3.92, "Pt–Pt": 3.92}, "energy_above_hull_meV_per_atom": null}, "notes_on_the_results": {"notes": ["The energy above the hull has no value, since the competing phases weren't searched for spins that no one atom holds, which could lower them too. Nor were the elements, so the formation energy may be too low. The crystal's state without spin lies at least 83 meV per atom above the hull, by our list of measured and predicted phases in the same method, and perhaps much more. Another structure of this formula, one from Alexandria in space group Cmcm, lies 79 meV per atom below the crystal's state without spin.", "Through its 3 S, Y shares edges with 3 Y, and corners with 9 Y (Y–S–Y 86 to 180°). That count leaves out Pt.", "The spin density's absolute value adds up to 0.57 μB per formula unit, and the moments within atomic spheres, without their signs, to 0.05. Before it's relaxed, this state lies 1.6 meV per atom below the one without spin, and 1.5 on a finer k-mesh. DFT often gives a metal weak moments that the real one lacks, so this one's may not be real.", "Its bands and formation energy have no values with spin–orbit coupling, since the run with it ended with other moments than the run without, which may or may not be the coupling's doing. Those runs have no gap, with the coupling or without it."]}, "run_times": {"relaxation_and_ground_state": ["The learned potential PET-MAD, first guess at the structure, which DFT may not use (4 atoms): 8 s on 4 vCPUs (AMD EPYC).", "r²SCAN single point, 16 runs: from 6 s (4 atoms, 392 k-points, light settings) to 41 s (8 atoms, 196 k-points, spin-polarised, light settings) on 4 vCPUs (Intel Xeon), summing to 4.7 min.", "r²SCAN relaxation, 3 runs (4 atoms): from 10 s (500 k-points, spin-polarised, 6 steps) to 20 s (2,704 k-points, 4 steps) on 16 vCPUs (Intel Xeon), summing to 44 s.", "r²SCAN single point, 17 runs: from 8 s (4 atoms, 200 k-points, light settings) to 6.6 min (8 atoms, 1,568 k-points, spin-polarised) on 4 vCPUs (Intel Xeon), summing to 18 min.", "r²SCAN single point (8 atoms, 3,456 k-points, spin-polarised): 3.1 min on 16 vCPUs (Intel Xeon).", "r²SCAN relaxation (8 atoms, 1,568 k-points, spin-polarised, 4 steps): 60 s on 16 vCPUs (Intel Xeon).", "r²SCAN single point with band energies (8 atoms, 1,568 k-points, bands at 333 k-points, spin-polarised): 66 s on 16 vCPUs (Intel Xeon).", "r²SCAN single point with density of states (8 atoms, 120 k-points, 960-point k-mesh for the density of states, spin-polarised): 2.4 min on 4 vCPUs (Intel Xeon).", "r²SCAN+SOC single point with density of states (8 atoms, 120 k-points, 960-point k-mesh for the density of states): 2.9 min on 16 vCPUs (Intel Xeon).", "Together these used 4.0 vCPU-hours."]}}